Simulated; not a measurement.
{"material": "CuAl on O-terminated diamond(110)", "family": "contacts to diamond", "design": {"semiconductor": "diamond", "face": "(110)", "contact": "CuAl", "termination": "O"}, "name": "CuAl on O-terminated diamond(110)", "semiconductor": "diamond", "semiconductor_face": "(110)", "contact": "CuAl", "contact_structure": "relaxed from COD 9017528", "contact_space_group": "C2/m", "spin": "none, so any magnetic order is left out", "terminating_element": "O", "segregated_element": null, "method": "Periodic cells of alternating semiconductor and contact, each with two interfaces and its own orientation of the contact, which takes the strain. The learned potential PET-MAD chose each cell's endings and arrangement. Our DFT code then relaxed all but the semiconductor's middle in r²SCAN (PAW, 480 eV). A barrier joins r²SCAN's Fermi level to the bulk's HSE06 band edges through the electrostatic potential in that middle, with spin–orbit coupling in the valence edge. It and the interface energy are means of the cell's two interfaces. The interface energy is against the bulk semiconductor and the strained contact, whose strain energy is the learned potential's, at the chemical potentials given, which are in the middle of any range that is left free, and against the pure element for any added atoms. That with no reservoir has each cell at the potentials that favour it least, of those that the two crystals allow. A relaxation has settled once its forces are under 0.12 eV/Å and the next step promises under 0.03 eV, or once they are under 0.35 eV/Å and two steps have gained under 0.03 eV.", "check_against_measurements": {"summary": "This method failed its comparison with measurements on such contacts. Against published hole barriers of 38 contacts on bare or terminated diamond, it was 0.62 eV off (root mean square), and 0.31 eV too high on average. The difference between two contacts or terminations was 0.66 eV off, which ties with the 0.67 eV of predicting none. Compounds and interface energies are unchecked. That comparison came before terminated faces were made to keep their order, and a rerun of most of those cases was no better. The calculated gap is 5.30 eV, against a measured 5.47 (as quoted by Baumann and Nemanich, Journal of Applied Physics 83, 2072, 1998). So these values are this method's, and aren't known to be a real contact's.", "properties": {}}, "notes": ["with one cell, the barrier is that of the arrangement found, and another search could give a different one", "the interface energy includes the added atoms' binding, against their own gas or crystal, so it can be negative", "every interface is clean and at 0 K; the search lets the outer 3 to 4 Å of each crystal mix, which for a reactive metal can take up most or all of the contact, as that may be only 11 Å thick", "the search is short and can miss the lowest arrangement, and the barriers have no image lowering or band bending", "the k-mesh is shifted to leave out the zone's centre, so states at a band's very edge aren't sampled; a negative barrier means that the Fermi level lies in the band, and its size is rough", "VASP supplied the band edges' small steps from the k-mesh to the true extrema, and the spin–orbit shift", "each face has one terminating atom for each of its outer atoms, and the search favoured arrangements that keep that layer on it under the contact"], "caution": "Some of these results are doubtful; see the notes after them.", "electron_barrier_eV": 3.19, "hole_barrier_eV": 2.11, "hse06_band_gap_eV": 5.3, "interface_energy_J_per_m2": -4.25, "interface_energy_with_no_reservoir_J_per_m2": -4.08, "values_are": "means over the cells", "cells_without_a_result": 0, "barrier_standard_error_eV": 0.52, "barrier_standard_error_is": "from the 0.52 eV by which such a contact's cells usually scatter", "chemical_potentials_against_the_elements_eV": {"C": 0.0, "Cu": -0.24, "Al": -0.24}, "cells": [{"contact_face": "(111)", "contact_strains_percent": [-1.3, -5.5], "area_angstrom2": 44.8, "formula": "C150Al25Cu21O20", "electron_barrier_eV": 3.19, "hole_barrier_eV": 2.11, "interface_energy_J_per_m2": -4.25, "rough_electron_barriers_at_the_semiconductors_upper_and_lower_faces_from_the_field_in_its_middle_eV": [2.8, 3.58], "k_mesh": [4, 4, 1], "largest_force_eV_per_angstrom": 0.27, "relaxation_settled": true, "thickest_mixed_layer_angstrom": 0.0, "contact_atoms": 46, "contact_atoms_over_3.6_angstrom_from_the_semiconductors": 35, "structure_from_the_learned_potential": {"lattice_angstrom": [[-5.035, -3.561, 0.0], [2.518, -7.121, 0.0], [0.234, -4.01, 35.408]], "species": ["Al", "Cu", "Cu", "Cu", "Cu", "Cu", "O", "Al", "Al", "Al", "Al", "Al", "O", "O", "O", "O", "O", "O", "O", "O", "O", "C", "C", "C", "C", "C", "C", "C", "C", "C", "C", "C", "C", "C", "C", "C", "C", "C", "C", "C", "C", "C", "C", "C", "C", "C", "C", "C", "C", "C", "C", "C", "C", "C", "C", "C", "C", "C", "C", "C", "C", "C", "C", "C", "C", "C", "C", "C", "C", "C", "C", "C", "C", "C", "C", "C", "C", "C", "C", "C", "C", "C", "C", "C", "C", "C", "C", "C", "C", "C", "C", "C", "C", "C", "C", "C", "C", "C", "C", "C", "C", "C", "C", "C", "C", "C", "C", "C", "C", "C", "C", "C", "C", "C", "C", "C", "C", "C", "C", "C", "C", "C", "C", "C", "C", "C", "C", "C", "C", "C", "C", "C", "C", "C", "C", "C", "C", "C", "C", "C", "C", "C", "C", "C", "C", "C", "C", "C", "C", "C", "C", "C", "C", "C", "C", "C", "C", "C", "C", "C", "C", "C", "C", "C", "C", "C", "C", "C", "C", "C", "C", "O", "O", "O", "O", "O", "O", "O", "O", "O", "Al", "Al", "Al", "Al", "Al", "O", "Cu", "Cu", "Cu", "Cu", "Cu", "Al", "Al", "Al", "Cu", "Al", "Al", "Cu", "Cu", "Cu", "Cu", "Al", "Al", "Al", "Cu", "Al", "Al", "Cu", "Cu", "Cu", "Cu", "Al", "Al", "Al", "Cu", "Al"], "cartesian_positions_angstrom": [[0.232, -5.291, -15.294], [-2.659, -8.858, -14.159], [1.106, -7.634, -13.706], [-4.108, -4.568, -13.918], [-2.881, -2.494, -13.823], [0.288, -5.589, -13.0], [-1.844, -6.338, -12.632], [-1.926, -4.502, -12.493], [-2.407, -9.947, -11.879], [-0.844, -7.626, -11.748], [-0.474, -1.978, -11.771], [-3.476, -7.22, -11.784], [-0.225, -3.68, -12.488], [1.3, -5.357, -11.026], [-2.512, -4.364, -10.91], [-1.186, -9.226, -10.826], [-4.155, -6.114, -10.616], [-0.08, -0.486, -10.709], [-2.213, -7.177, -10.506], [0.137, -7.174, -10.414], [-1.436, -2.495, -10.444], [-0.037, -4.538, -9.276], [1.27, -5.182, -9.538], [-2.508, -4.649, -9.605], [-3.83, -5.43, -9.431], [-1.239, -8.844, -9.442], [-2.458, -7.941, -9.39], [-0.012, -0.941, -9.404], [0.017, -7.968, -9.327], [-1.288, -1.788, -9.327], [-1.208, -5.266, -9.251], [-2.529, -3.583, -8.236], [1.282, -6.22, -8.237], [-1.247, -9.812, -8.243], [2.526, -7.107, -8.224], [-0.011, -3.552, -8.148], [-3.789, -6.261, -8.162], [-1.278, -2.696, -8.145], [-2.504, -7.103, -8.146], [-1.247, -6.242, -8.141], [0.016, -7.093, -8.129], [1.277, -5.328, -6.939], [0.004, -4.455, -6.893], [-2.525, -4.461, -6.944], [-1.244, -8.901, -6.936], [-2.503, -8.008, -6.92], [-3.785, -5.339, -6.924], [-0.008, -0.889, -6.934], [0.014, -8.003, -6.896], [-1.266, -1.793, -6.899], [-1.256, -5.332, -6.892], [-3.777, -2.674, -5.675], [1.264, -6.235, -5.678], [0.005, -3.563, -5.645], [-3.774, -6.235, -5.66], [-1.254, -2.672, -5.648], [-2.518, -3.558, -5.674], [-2.51, -7.125, -5.654], [-1.258, -6.227, -5.65], [2.517, -7.122, -5.674], [0.0, -7.118, -5.651], [-1.255, -8.905, -4.407], [0.004, -4.453, -4.396], [-2.517, -4.453, -4.406], [1.258, -5.346, -4.41], [-1.261, -1.78, -4.398], [-2.518, -8.019, -4.402], [0.003, -0.895, -4.411], [-1.257, -5.342, -4.399], [-3.773, -5.343, -4.406], [-0.0, -8.01, -4.4], [0.0, -3.561, -3.147], [-1.259, -6.231, -3.147], [2.518, -7.121, -3.147], [-1.259, -2.67, -3.147], [-2.518, -7.121, -3.147], [1.259, -6.231, -3.147], [-2.518, -3.561, -3.147], [-3.777, -6.231, -3.147], [0.0, -7.121, -3.147], [-1.259, -9.792, -3.147], [-3.777, -5.341, -1.888], [0.0, -4.451, -1.888], [-1.259, -8.902, -1.888], [0.0, -0.89, -1.888], [-1.259, -5.341, -1.888], [-2.518, -8.011, -1.888], [-1.259, -1.78, -1.888], [-2.518, -4.451, -1.888], [1.259, -5.341, -1.888], [0.0, -8.011, -1.888], [-2.518, -3.561, -0.629], [-3.777, -6.231, -0.629], [0.0, -7.121, -0.629], [-1.259, -9.792, -0.629], [0.0, -3.561, -0.629], [-1.259, -6.231, -0.629], [0.0, 0.0, -0.629], [-1.259, -2.67, -0.629], [-2.518, -7.121, -0.629], [1.259, -6.231, -0.629], [-1.259, -1.78, 0.629], [-2.518, -4.451, 0.629], [1.259, -5.341, 0.629], [0.0, -8.011, 0.629], [-3.777, -5.341, 0.629], [0.0, -4.451, 0.629], [-1.259, -8.902, 0.629], [0.0, -0.89, 0.629], [-1.259, -5.341, 0.629], [-2.518, -8.011, 0.629], [0.0, 0.0, 1.888], [-1.259, -2.67, 1.888], [-2.518, -7.121, 1.888], [1.259, -6.231, 1.888], [-2.518, -3.561, 1.888], [-3.777, -6.231, 1.888], [0.0, -7.121, 1.888], [-1.259, -9.792, 1.888], [0.0, -3.561, 1.888], [-1.259, -6.231, 1.888], [-1.259, -8.902, 3.147], [0.0, -0.89, 3.147], [-1.259, -5.341, 3.147], [-2.518, -8.011, 3.147], [-1.259, -1.78, 3.147], [-2.518, -4.451, 3.147], [1.259, -5.341, 3.147], [0.0, -8.011, 3.147], [-3.777, -5.341, 3.147], [0.0, -4.451, 3.147], [-2.517, -3.564, 4.387], [-2.518, -10.679, 4.394], [-3.778, -2.67, 4.386], [-0.002, -3.563, 4.397], [-1.262, -2.67, 4.393], [-3.781, -6.232, 4.413], [-2.524, -7.118, 4.42], [1.259, -6.23, 4.42], [-0.001, -7.112, 4.418], [-1.261, -6.233, 4.42], [-1.263, -8.891, 5.631], [-2.52, -4.454, 5.636], [0.002, -4.456, 5.652], [-1.262, -1.767, 5.641], [-0.007, -0.879, 5.641], [-3.776, -5.339, 5.67], [-1.26, -5.349, 5.679], [-0.004, -8.006, 5.681], [-2.521, -8.01, 5.694], [1.252, -5.335, 5.694], [-2.523, -3.545, 6.837], [0.0, -3.542, 6.88], [-3.78, -2.679, 6.865], [-1.25, -2.68, 6.866], [-2.524, -10.662, 6.881], [-3.765, -6.252, 6.959], [-2.511, -7.129, 6.989], [-1.268, -6.258, 6.993], [1.234, -6.241, 6.991], [0.001, -7.128, 7.009], [-1.248, -8.908, 7.994], [-0.06, -4.424, 8.063], [-2.555, -4.381, 8.056], [-1.188, -1.78, 8.062], [0.022, -0.848, 8.093], [-3.766, -5.287, 8.155], [-1.306, -5.261, 8.165], [1.206, -5.285, 8.268], [-0.0, -8.194, 8.267], [-2.46, -8.146, 8.309], [-2.653, -3.6, 9.146], [-0.037, -0.121, 9.208], [-0.216, -3.664, 9.295], [-0.873, -2.414, 9.329], [-1.367, -5.634, 9.496], [-3.688, -5.684, 9.528], [-2.324, -7.688, 9.597], [0.083, -7.853, 9.679], [1.021, -5.584, 9.735], [1.233, -3.682, 10.498], [-2.714, -4.614, 10.589], [-0.337, -6.331, 10.687], [-2.674, -10.246, 10.816], [-1.895, -2.018, 10.928], [-3.47, -2.844, 11.207], [-1.622, -8.118, 11.695], [-0.999, -4.038, 12.381], [0.01, -1.748, 12.397], [-2.72, -6.238, 12.581], [1.231, -5.099, 12.648], [-1.739, -8.377, 13.959], [1.891, -7.224, 14.028], [-0.605, -5.946, 13.853], [-1.926, -2.2, 14.016], [-3.027, -4.382, 14.03], [0.308, -3.193, 14.417], [1.34, -5.275, 15.388], [-2.432, -6.496, 15.377], [-3.808, -2.782, 15.72], [-0.125, -7.582, 15.673], [-1.535, -2.52, 16.558], [-3.184, -4.889, 16.981], [1.899, -7.044, 17.014], [0.641, -3.476, 16.937], [-0.559, -5.64, 17.045], [-2.197, -8.005, 17.402], [-3.642, -2.947, 18.358], [0.063, -7.771, 18.303], [-1.316, -3.997, 18.586], [-0.096, -1.721, 18.607], [1.022, -3.798, 19.407], [-0.668, -6.106, 19.953], [-3.126, -4.683, 20.069], [-1.819, -8.31, 20.002], [1.934, -6.884, 20.03]]}, "structure_relaxed_in_r2scan": {"lattice_angstrom": [[-5.035, -3.561, 0.0], [2.518, -7.121, 0.0], [0.235, -4.054, 35.425]], "species": ["Al", "Cu", "Cu", "Cu", "Cu", "Cu", "O", "Al", "Al", "Al", "Al", "Al", "O", "O", "O", "O", "O", "O", "O", "O", "O", "C", "C", "C", "C", "C", "C", "C", "C", "C", "C", "C", "C", "C", "C", "C", "C", "C", "C", "C", "C", "C", "C", "C", "C", "C", "C", "C", "C", "C", "C", "C", "C", "C", "C", "C", "C", "C", "C", "C", "C", "C", "C", "C", "C", "C", "C", "C", "C", "C", "C", "C", "C", "C", "C", "C", "C", "C", "C", "C", "C", "C", "C", "C", "C", "C", "C", "C", "C", "C", "C", "C", "C", "C", "C", "C", "C", "C", "C", "C", "C", "C", "C", "C", "C", "C", "C", "C", "C", "C", "C", "C", "C", "C", "C", "C", "C", "C", "C", "C", "C", "C", "C", "C", "C", "C", "C", "C", "C", "C", "C", "C", "C", "C", "C", "C", "C", "C", "C", "C", "C", "C", "C", "C", "C", "C", "C", "C", "C", "C", "C", "C", "C", "C", "C", "C", "C", "C", "C", "C", "C", "C", "C", "C", "C", "C", "C", "C", "C", "C", "C", "O", "O", "O", "O", "O", "O", "O", "O", "O", "Al", "Al", "Al", "Al", "Al", "O", "Cu", "Cu", "Cu", "Cu", "Cu", "Al", "Al", "Al", "Cu", "Al", "Al", "Cu", "Cu", "Cu", "Cu", "Al", "Al", "Al", "Cu", "Al", "Al", "Cu", "Cu", "Cu", "Cu", "Al", "Al", "Al", "Cu", "Al"], "cartesian_positions_angstrom": [[0.245, -5.221, -15.304], [-2.666, -8.788, -14.146], [1.123, -7.593, -13.685], [-4.078, -4.524, -13.89], [-2.877, -2.438, -13.798], [0.287, -5.559, -12.981], [-1.791, -6.272, -12.596], [-1.951, -4.448, -12.444], [-2.394, -9.935, -11.892], [-0.839, -7.63, -11.764], [-0.437, -1.942, -11.787], [-3.461, -7.197, -11.772], [-0.23, -3.668, -12.459], [1.29, -5.351, -11.037], [-2.521, -4.317, -10.86], [-1.171, -9.218, -10.819], [-4.136, -6.088, -10.616], [-0.081, -0.461, -10.698], [-2.214, -7.166, -10.484], [0.124, -7.161, -10.408], [-1.412, -2.473, -10.46], [-0.047, -4.518, -9.267], [1.254, -5.194, -9.511], [-2.508, -4.614, -9.552], [-3.827, -5.412, -9.429], [-1.24, -8.837, -9.44], [-2.469, -7.949, -9.386], [-0.014, -0.933, -9.398], [0.015, -7.967, -9.333], [-1.29, -1.776, -9.336], [-1.208, -5.285, -9.238], [-2.534, -3.568, -8.24], [1.277, -6.22, -8.244], [-1.256, -9.803, -8.247], [2.524, -7.105, -8.224], [-0.022, -3.529, -8.169], [-3.791, -6.25, -8.169], [-1.285, -2.681, -8.147], [-2.513, -7.11, -8.141], [-1.245, -6.267, -8.153], [0.02, -7.103, -8.129], [1.267, -5.326, -6.947], [-0.005, -4.452, -6.902], [-2.527, -4.456, -6.951], [-1.252, -8.9, -6.94], [-2.512, -8.009, -6.915], [-3.784, -5.338, -6.928], [-0.006, -0.886, -6.938], [0.009, -8.004, -6.898], [-1.267, -1.785, -6.901], [-1.26, -5.334, -6.9], [-3.776, -2.675, -5.68], [1.26, -6.231, -5.68], [0.002, -3.56, -5.652], [-3.776, -6.231, -5.665], [-1.257, -2.672, -5.654], [-2.518, -3.561, -5.677], [-2.518, -7.126, -5.654], [-1.263, -6.231, -5.652], [2.516, -7.122, -5.676], [-0.001, -7.118, -5.651], [-1.257, -8.903, -4.412], [0.001, -4.453, -4.4], [-2.52, -4.451, -4.411], [1.258, -5.342, -4.411], [-1.26, -1.78, -4.4], [-2.518, -8.016, -4.402], [0.0, -0.89, -4.409], [-1.26, -5.339, -4.4], [-3.778, -5.341, -4.408], [0.001, -8.009, -4.401], [0.0, -3.561, -3.147], [-1.259, -6.231, -3.147], [2.518, -7.121, -3.147], [-1.259, -2.67, -3.147], [-2.518, -7.121, -3.147], [1.259, -6.231, -3.147], [-2.518, -3.561, -3.147], [-3.777, -6.231, -3.147], [0.0, -7.121, -3.147], [-1.259, -9.792, -3.147], [-3.777, -5.341, -1.888], [0.0, -4.451, -1.888], [-1.259, -8.902, -1.888], [0.0, -0.89, -1.888], [-1.259, -5.341, -1.888], [-2.518, -8.011, -1.888], [-1.259, -1.78, -1.888], [-2.518, -4.451, -1.888], [1.259, -5.341, -1.888], [0.0, -8.011, -1.888], [-2.518, -3.561, -0.629], [-3.777, -6.231, -0.629], [0.0, -7.121, -0.629], [-1.259, -9.792, -0.629], [0.0, -3.561, -0.629], [-1.259, -6.231, -0.629], [0.0, 0.0, -0.629], [-1.259, -2.67, -0.629], [-2.518, -7.121, -0.629], [1.259, -6.231, -0.629], [-1.259, -1.78, 0.629], [-2.518, -4.451, 0.629], [1.259, -5.341, 0.629], [0.0, -8.011, 0.629], [-3.777, -5.341, 0.629], [0.0, -4.451, 0.629], [-1.259, -8.902, 0.629], [0.0, -0.89, 0.629], [-1.259, -5.341, 0.629], [-2.518, -8.011, 0.629], [0.0, 0.0, 1.888], [-1.259, -2.67, 1.888], [-2.518, -7.121, 1.888], [1.259, -6.231, 1.888], [-2.518, -3.561, 1.888], [-3.777, -6.231, 1.888], [0.0, -7.121, 1.888], [-1.259, -9.792, 1.888], [0.0, -3.561, 1.888], [-1.259, -6.231, 1.888], [-1.259, -8.902, 3.147], [0.0, -0.89, 3.147], [-1.259, -5.341, 3.147], [-2.518, -8.011, 3.147], [-1.259, -1.78, 3.147], [-2.518, -4.451, 3.147], [1.259, -5.341, 3.147], [0.0, -8.011, 3.147], [-3.777, -5.341, 3.147], [0.0, -4.451, 3.147], [-2.516, -3.562, 4.387], [-2.52, -10.679, 4.395], [-3.778, -2.666, 4.393], [-0.002, -3.565, 4.402], [-1.259, -2.668, 4.397], [-3.777, -6.236, 4.413], [-2.521, -7.124, 4.42], [1.256, -6.229, 4.421], [-0.001, -7.117, 4.42], [-1.258, -6.236, 4.42], [-1.261, -8.89, 5.638], [-2.513, -4.455, 5.636], [0.001, -4.452, 5.663], [-1.26, -1.768, 5.647], [-0.004, -0.881, 5.644], [-3.772, -5.34, 5.672], [-1.256, -5.351, 5.682], [-0.004, -8.006, 5.688], [-2.522, -8.013, 5.695], [1.247, -5.338, 5.697], [-2.516, -3.545, 6.836], [0.003, -3.539, 6.886], [-3.775, -2.681, 6.866], [-1.248, -2.672, 6.874], [-2.522, -10.66, 6.876], [-3.763, -6.247, 6.965], [-2.51, -7.131, 6.988], [-1.267, -6.254, 7.001], [1.237, -6.237, 7.001], [-0.001, -7.127, 7.015], [-1.244, -8.918, 8.01], [-0.054, -4.41, 8.082], [-2.551, -4.379, 8.061], [-1.184, -1.777, 8.082], [0.024, -0.836, 8.095], [-3.762, -5.278, 8.17], [-1.299, -5.256, 8.181], [1.203, -5.287, 8.27], [0.005, -8.179, 8.268], [-2.468, -8.126, 8.285], [-2.652, -3.582, 9.134], [-0.016, -0.064, 9.174], [-0.178, -3.653, 9.299], [-0.864, -2.375, 9.339], [-1.359, -5.612, 9.51], [-3.694, -5.651, 9.547], [-2.331, -7.644, 9.54], [0.068, -7.842, 9.674], [1.04, -5.577, 9.699], [1.263, -3.683, 10.527], [-2.708, -4.58, 10.616], [-0.319, -6.288, 10.734], [-2.696, -10.315, 10.857], [-1.892, -1.969, 10.974], [-3.475, -2.844, 11.194], [-1.586, -8.136, 11.69], [-0.989, -4.048, 12.395], [0.053, -1.786, 12.4], [-2.644, -6.26, 12.6], [1.267, -5.088, 12.641], [-1.696, -8.376, 13.972], [1.941, -7.25, 14.077], [-0.559, -5.943, 13.885], [-1.894, -2.216, 14.087], [-3.019, -4.377, 14.012], [0.302, -3.192, 14.45], [1.366, -5.266, 15.408], [-2.421, -6.474, 15.383], [-3.784, -2.809, 15.718], [-0.092, -7.574, 15.69], [-1.529, -2.504, 16.603], [-3.135, -4.893, 17.053], [1.932, -7.037, 17.051], [0.675, -3.472, 16.96], [-0.549, -5.641, 17.048], [-2.146, -7.994, 17.413], [-3.603, -2.934, 18.376], [0.095, -7.722, 18.347], [-1.273, -4.004, 18.623], [-0.056, -1.723, 18.62], [1.076, -3.749, 19.419], [-0.633, -6.102, 19.995], [-3.109, -4.64, 20.131], [-1.821, -8.291, 19.997], [1.955, -6.885, 20.059]]}}], "notes_on_the_results": {"notes": ["in cell 1 some or most of the terminating atoms have left the carbon, so the face is no longer as it's named", "the search could add or remove atoms at the chemical potentials given, as if from a reservoir, and the interface energy includes what that gained; had the two crystals been their only source, with pure elements left over, the same cells would give −4.08 J/m², or less if those elements reacted in turn"]}, "run_times": ["structure search with the learned potential PET-MAD, 4 runs (161 to 226 atoms): 866 to 1,810 s each on 16 vCPUs (AMD EPYC, Intel Xeon).", "r²SCAN relaxation in our DFT code (216 atoms): 342 s on 16 vCPUs (Intel Xeon).", "r²SCAN single point in our DFT code (216 atoms): 753 s on 16 vCPUs (Intel Xeon)."]}